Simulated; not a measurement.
{"film": "amorphous In–Ga–Zn oxide (In:Ga:Zn = 1:2:1)", "defect": "one H in an oxygen vacancy", "method": "Plane-wave PAW DFT in VASP 6.6.1, with the potentials In_d, Ga_d_GW, Zn, O and H, at 450 eV, in a periodic amorphous cell of about 72 metal atoms, made self-consistent at the one k-point (¼, ¼, ¼). Each run begins with a rough one in PBEsol, which in a charged cell gives a BRMIX warning, as it starts from neutral atoms. Every run is a single point at a structure that r²SCAN relaxed in our DFT code, in a cell that a learned potential had quenched. A defect's structure is a minimum from a search about one site. It needn't be the lowest there, nor its charge the stable one. The cell has one defect for about 100 O, and a uniform background cancels any charge. Its O are matched to the perfect film's by the least movement, which also names any vacant site, and a distance from the defect is from the nearest of that site and its H. r²SCAN and LAK are meta-GGAs, and HSE06 is a screened hybrid. A shift is a core electron's binding energy, as XPS sees it, less its element's mean in the perfect cell. An initial-state shift has no hole, and is that of the depth of r²SCAN's 1s level, for the metals too. A shift with the hole comes from the cost in total energy of taking an electron from one atom's O 1s, In 3d, Ga 2p or Zn 2p shell and out of the cell, while the valence electrons relax, without spin, and the atoms and the other core electrons are held. That cost less the 1s level's depth is set against its mean over eight O, or two atoms of that metal, drawn at random from the perfect cell, and the difference is added to the initial-state shift. A defect's cell is aligned with the perfect one on the levels of the half of the atoms that lie furthest from the defect. The atoms described are any hydroxyl's O, the nearest metal to any H on metal and, where electrons are trapped, the nearby metal or pair of metals whose spheres gain most s electrons in r²SCAN. Beside an H, those must also match the metals that hold the electrons in our DFT code. If that leaves no O or no metal, the most changed one is added, which is that within 4 Å whose 1s level the defect moves most, up or down. In, Ga and Zn count as bonded to O within 2.65, 2.35 and 2.5 Å, and to H within 2.45, 2.2 and 2.25, and H to O within 1.3.", "film's_making": "The film is modelled by 8 cubic, periodic and stoichiometric cells of 171 atoms, with no surface and no hydrogen of their own. A learned potential cooled each from a melt, at 10 K/ps from 1,900 to 700 K, at no pressure. r²SCAN relaxed the cells to zero pressure, though a cube keeps a shear stress of about 1 GPa, and aged them: it put a vacancy (neutral, and +2) or a proton at each O, or a hydride beside each metal atom, relaxed, undid that and relaxed again, and kept any form that was over 0.04 eV lower with no O–O or metal–metal bond. A wider search can still find lower ones. A sputtered or ALD film isn't made so, and its structure may differ.", "known_errors": "An initial-state shift can have the wrong sign beside a defect: in our first 450 or so defects, r²SCAN's hole added 0.4 to 1.0 eV at a hydroxyl, and took 0.3 to 1.0 eV from a metal with trapped electrons, 0.2 ± 0.1 from a hydride's metal and 0.1 ± 0.2 from an O beside a vacancy. Beside a charged defect that was alone, with no free carriers, the shifts would be roughly 0.2 eV higher for each positive charge and lower for each negative one, which can be 100% of them, and that isn't added. The few drawn atoms leave the zero of the shifts with a hole unsure by about 0.04 eV, or 8% of a shift of 0.5 eV. In five defects' cells, a cutoff of 600 eV or four k-points moved r²SCAN's shifts by at most 0.01 eV, or 2% of their mean size. Between gases, such shifts were within about 5% of those of PySCF with all electrons, though each metal had only two or three gases. No larger cell was tried, and no second code has repeated a film.", "lab_check": "Against hydroxyls' measured O 1s shifts in eight crystalline hydroxides and oxyhydroxides, r²SCAN's were 14% (0.16 eV) off on average, mostly too small, which passes our bar of 25%. LAK's and HSE06's were 12% off. In amorphous InGaZnO₄, ZnGa₂O₄ and ZnAl₂O₄, seven separations of O 1s from a metal's line, less the same in that metal's own oxide, were 92% (0.23 eV) off in r²SCAN, which misses that bar, though the sources themselves scatter by 0.1 to 0.3 eV. The shifts of metal–metal bonds in GaSe and InSe had the right sign and were 33% too small, but are too few for a test. No shift at a vacancy or a hydride was checked.", "series": "XPS shifts: single H atoms in oxygen vacancies in amorphous In–Ga–Zn oxide (In:Ga:Zn = 1:2:1)", "cell": {"name": "cell 5, site 163, from a later search", "atoms_with_no_defect": "In18 Ga36 Zn18 O99", "side_Å": 13.03, "film's_density_g/cm³": 5.66}, "charge": "−1", "hydrogen_is": "H on metal", "metals_about_the_vacant_site_in_the_perfect_film": "InGaZn", "atoms_within_4_Å_of_the_defect_or_described_below,_by_their_numbers_in_this_cell,_xyz_in_Å": "the vacant site: -1.05 1.54 -0.01; H 170: 0.00 0.00 0.00; Ga 42: -2.47 0.99 0.39; Zn 61: 1.15 -0.48 1.06; Zn 59: -1.21 3.23 0.17; In 12: 0.90 0.98 -1.49; O 156: 0.72 2.97 -0.63; O 113: -3.07 0.98 -1.59; O 145: 1.85 -0.86 -1.66; O 114: -2.49 -0.88 0.67; O 100: 2.28 1.23 1.14; Zn 68: 0.83 -2.46 -1.33; O 111: -0.48 0.44 -3.01; O 115: 0.06 -2.31 2.14; Ga 25: -2.02 1.45 -3.07; Zn 57: -1.70 -1.53 2.30; O 169: 1.09 -0.09 3.06; O 140: -1.58 4.20 1.84; O 122: -3.83 1.29 1.81; O 165: -0.52 -3.31 -0.28; O 74: 2.75 -1.73 0.90; O 86: -1.80 4.93 -1.02; O 141: -1.50 3.26 -3.20; Ga 26: 2.31 2.93 0.45; Zn 58: 3.53 -1.09 -0.90; O 155: 0.33 2.71 3.53; Zn 62: -0.39 0.97 3.89", "about_this_form": ["A wider search in r²SCAN has since found a lower form at this site and charge.", "The perfect film here is a lower form of the cell, to which the search for this defect led, though the drawn atoms are the first form's.", "Its H is bonded as at charge +1, and metals nearby trap the two further electrons. Except in Ga-rich films with no In, such forms nearly always lie over their site's form at +1 in HSE06, even with the Fermi level at the conduction edge."], "atoms": [{"line": "O 1s of atom 145", "is": "the most changed O within 4 Å", "neighbours_(and_how_many_O_each_metal_has)": "Zn at 1.86 Å (4 O), Zn at 1.93 Å (4 O), In at 2.08 Å (4 O)", "from_the_defect_Å": 2.63, "in_the_perfect_film": "Zn at 1.94 Å (5 O), Zn at 1.97 Å (4 O), Zn at 2.03 Å (4 O), In at 2.10 Å (5 O)", "moved_from_there_Å": 1.08, "initial-state_shift_in_r²SCAN_eV": -0.35, "of_which_the_change_from_the_perfect_film_eV": -0.91, "shift_with_the_hole_eV": {"r²SCAN": -0.6, "LAK": -0.61, "HSE06": -0.64}}, {"line": "Zn 2p of atom 61", "is": "the nearest metal to an H on metal", "neighbours": "O at 2.04, 2.04, 2.04 and 2.39 Å; H at 1.64 Å; nearest metal Ga at 2.92 Å", "from_the_defect_Å": 1.64, "in_the_perfect_film": "O at 1.94, 1.99, 2.04, 2.12 and 2.44 Å; nearest metal Zn at 2.66 Å", "moved_from_there_Å": 0.37, "initial-state_shift_in_r²SCAN_eV": 0.58, "of_which_the_change_from_the_perfect_film_eV": -0.14, "shift_with_the_hole_eV": {"r²SCAN": 0.14, "LAK": 0.13, "HSE06": 0.09}}, {"line": "Ga 2p of atom 42", "is": "a metal with a share of the trapped electrons", "neighbours": "O at 1.90, 1.98 and 2.07 Å; nearest metal Zn at 2.58 Å", "from_the_defect_Å": 1.57, "in_the_perfect_film": "O at 1.82, 1.83, 1.90 and 1.94 Å; nearest metal Ga at 3.23 Å", "moved_from_there_Å": 0.44, "s_electrons_gained_in_r²SCAN": 0.16, "initial-state_shift_in_r²SCAN_eV": -0.01, "of_which_the_change_from_the_perfect_film_eV": -0.18, "shift_with_the_hole_eV": {"r²SCAN": -0.51, "LAK": -0.51, "HSE06": -0.58}}, {"line": "Zn 2p of atom 59", "is": "a metal with a share of the trapped electrons", "neighbours": "O at 1.97, 2.11 and 2.15 Å; nearest metal Ga at 2.58 Å", "from_the_defect_Å": 1.71, "in_the_perfect_film": "O at 1.92, 1.99, 2.00 and 2.07 Å; nearest metal In at 3.12 Å", "moved_from_there_Å": 0.4, "s_electrons_gained_in_r²SCAN": 0.06, "initial-state_shift_in_r²SCAN_eV": 0.43, "of_which_the_change_from_the_perfect_film_eV": 0.37, "shift_with_the_hole_eV": {"r²SCAN": -0.19, "LAK": -0.25, "HSE06": -0.24}}], "other_atoms_within_4_Å": {"columns": "the atom (and its neighbours), its distance from the defect in Å, its initial-state shift in r²SCAN, and the change in that from the perfect film, in eV", "rows": ["In 12 (4 O and 1 H, was 5 O) 2.00 0.25 0.05", "O 156 (InGaZn2) 2.36 0.31 0.13", "O 113 (Ga3) 2.62 0.21 -0.48", "O 114 (Ga2Zn) 2.73 -0.43 -0.33", "O 100 (Ga2Zn, was Ga2Zn2) 2.82 -0.58 -0.56", "Zn 68 (4 O) 2.92 0.08 0.07", "O 111 (InGa2) 3.08 0.43 -0.03", "O 115 (Ga2Zn2) 3.15 0.07 -0.47", "Ga 25 (4 O) 3.21 0.22 -0.20", "Zn 57 (4 O) 3.24 -0.12 -0.18", "O 169 (Ga2Zn2) 3.25 0.20 -0.37", "O 140 (InGaZn) 3.29 -0.23 -0.20", "O 122 (InGa2) 3.33 -0.27 -0.50", "O 165 (Ga2Zn) 3.36 0.13 0.08", "O 74 (InGaZn2) 3.38 0.28 0.11", "O 86 (Ga2Zn) 3.62 -0.01 -0.15", "O 141 (Ga3) 3.66 0.33 -0.14", "Ga 26 (4 O) 3.67 -0.14 -0.12", "Zn 58 (4 O) 3.80 0.27 -0.46", "O 155 (GaZn2) 3.97 -0.59 -0.10", "Zn 62 (4 O) 3.99 -0.24 -0.08"]}, "initial-state_shifts_in_r²SCAN_of_the_cell's_98_O": {"mean_change_from_the_perfect_film_of_the_15_within_4_Å_eV": -0.26, "greatest_eV": {"here": 0.9, "at_the_same_sites_in_the_perfect_film": 1.12}, "number_over_+0.8_eV": {"here": 1, "at_the_same_sites_in_the_perfect_film": 2}}, "rough_addition_to_the_shifts_beside_the_defect_if_it_were_alone,_with_no_background_or_free_carriers,_as_a_point_charge_in_the_film's_calculated_static_permittivity_eV": -0.21, "mean_seconds_for_one_hole_on_16_vCPUs,_with_the_last_two_starting_from_r²SCAN's_orbitals": {"the start in PBEsol": 268, "r²SCAN": 431, "LAK": 472, "HSE06": 3041}, "run_times": ["r²SCAN ground state, with core levels and field gradients, in VASP, 2 runs (171 atoms): 465 to 692 s each on 16 vCPUs (AMD EPYC).", "single points with a core hole in r²SCAN, then LAK, then HSE06, in VASP, 4 runs (171 atoms): 2,759 to 5,728 s each on 16 vCPUs (AMD EPYC, Intel Xeon).", "LAK ground state, with core levels and field gradients, in VASP (171 atoms): 691 s on 16 vCPUs (AMD EPYC).", "HSE06 ground state, with core levels and field gradients, in VASP (171 atoms): 3,266 s on 16 vCPUs (AMD EPYC)."]}